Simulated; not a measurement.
{"formula": "NiCu7", "space_group": "Fm-3m", "property": "dilute substitutional solute", "of": {"solute": "Si"}, "method": {"name": "r²SCAN supercell, relaxed in a fixed cell and corrected for its strain", "program": "dft", "known_error": "In pure non-magnetic metals, plain r²SCAN missed 22 measured heats of solution by 0.13 eV on average and up to 0.5, 32 changes of volume by 0.6 Å³ and up to 3.8, with transition metals' the worst, and 18 bindings with a vacancy by 0.07 eV and up to 0.2, and all three heats at saturation were 0.3 to 0.7 eV too high; no compound was checked."}, "notes": ["One atom of Si took the place of one of Cu or Ni in a supercell of 64 atoms that repeats every 10.1 Å, and the atoms were relaxed in the fixed cell. Each of three unlike sites was calculated.", "An element's sites are numbered in the order in which the structure lists them."], "values": {"replaces": "Cu", "site": ["Cu", "24d", 0, 0.25, 0.25], "heat_of_solution_from_its_element_eV": -0.76, "chemical_potential_of_the_replaced_atom_for_that_heat_from_its_element_eV": 0.0, "heat_of_solution_at_saturation_eV": 0.99, "change_of_volume_Å3_per_solute_atom": 0.2}, "structure": {"cell": {"a": 7.119}, "sites": [["Ni", "4a", 0, 0, 0], ["Cu", "4b", 0.5, 0.5, 0.5], ["Cu", "24d", 0, 0.25, 0.25]], "relaxed_in": "r²SCAN", "starting_structure": "a calculated one from the Alexandria database"}, "ground_state": {"method": "r²SCAN", "program": "dft", "energy_above_hull_meV_per_atom": 6, "magnetic_order": "none"}, "notes_on_the_results": {"notes": ["Its heat of solution on Cu2 is −0.76 eV, counted from Si (space group Fd-3m), so dissolving it gives off heat. That is for the growth of the host that favours the solute most, with a chemical potential, counted from the element at 0 K, of 0.00 eV for Cu, in equilibrium with elemental Cu. The heat would be −0.38 eV on Ni and −0.18 eV on Cu1, in the growth that favours each. At saturation the heat on Cu2 is 0.99 eV, with chemical potentials, counted from the elements at 0 K, of −1.75 eV for Si and 0.00 eV for Cu, in equilibrium with elemental Cu, elemental Ni and solid Ni₃Si from the Materials Project. The higher the heat at saturation, the less dissolves.", "With the Si on Cu2, relaxing moves the nearest atoms: 2 Ni by 0.11 Å inwards; 10 Cu by under 0.01 Å on average. The Si stays on the site, and as nearest neighbours has 2 Ni at 2.41 Å and 10 Cu at 2.50 to 2.53 Å. By the cell's stress and the host's bulk modulus, each atom of Si would hardly change the crystal's volume, by 0.2 Å³. This state has no moments, and no run started with one on the solute.", "On Ni the Si would change the volume by +1.8 Å³, and has 12 Cu at 2.52 Å. On Cu1 it would change the volume by +0.6 Å³, and has 12 Cu at 2.51 Å.", "No site between the atoms was calculated. Each cell was relaxed again after the Si had been pushed 0.3 Å off its place, so that no symmetry could hold it. That gained no more than 0.02 eV. A lower form may still have been missed. Zero-point motion and the entropy of vibrations are left out."]}, "run_times": {"this_property": ["Choice of a supercell: 3 s on 16 vCPUs (AMD EPYC).", "r²SCAN single point (8 atoms, 12×12×12 k-mesh): 12 s on 4 vCPUs (Intel Xeon 6975P-C).", "r²SCAN single point, 2 runs (8 atoms, 12×12×12 k-mesh): 10 s each on 4 vCPUs (AMD EPYC).", "r²SCAN single point, 6 runs (64 atoms): from 33 s (3×3×3 k-mesh, spin-polarised) to 2.0 min (6×6×6 k-mesh) on 16 vCPUs (AMD EPYC), summing to 6.1 min.", "r²SCAN relaxation in a fixed cell, 9 runs (64 atoms, 3×3×3 k-mesh, 4 steps): 20 s to 2.1 min each on 16 vCPUs (AMD EPYC), summing to 8.6 min.", "Together these used 4.0 vCPU-hours.", "Its runs, timed or not, include those on the perfect crystal, but not any shared ones behind its elements' energies and its competing phases."]}}